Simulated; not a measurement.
{"formula": "CsBeUN3", "space_group": "P2_1/m", "property": "effective masses", "method": {"name": "r²SCAN without spin–orbit coupling or phonons, as the bare bands' conductivity masses, averaged over each edge's carriers at 300 K", "program": "The DFT code and BoltzTraP2 26.3.1"}, "notes": ["A carrier's mass is the harmonic mean over directions.", "The distance to the next band is the least at one k-point, among the states within 0.1 eV of the edge.", "A density-of-states mass gives the effective density of states at 300 K, and can lie under the conductivity mass where a band isn't parabolic.", "In reality an actinide's 5f bands are much changed by spin–orbit coupling and by correlation, which are left out, so the figures for any edge that is made of them are only a rough guide.", "Coordinates of k are in the reciprocal axes of the conventional cell.", "The remaining notes are on the crystal's structure and ground state.", "In our tests against measurement, r²SCAN bound U₂N₃ too strongly, by 0.12 to 0.15 eV per atom, though it had UN's formation energy right.", "The gap in r²SCAN is typically 20 to 30% too narrow, by our tests.", "With spin–orbit coupling a gap in r²SCAN is usually too narrow, so it needn't be nearer the real one than the gap without."], "caution": "Some of these results are doubtful; see the notes after them.", "values": {"electron_mass_mₑ": 5.9, "electron_masses_by_direction_mₑ": {"along b": 3.4, "at 9° from the normal to the bc plane": 7.9, "at 9° from c": 12}, "electron_density_of_states_mass_mₑ": 4.8, "effective_density_of_conduction_states_at_300_K_per_cm3": 2.6e+20, "conduction_bottom_at": "zone-boundary point k = (0.5, 0, −0.5)", "distance_to_the_next_conduction_band_eV": 0.18, "hole_mass_mₑ": 1.7, "hole_masses_by_direction_mₑ": {"along b": 1.2, "at 15° from the normal to the bc plane": 1.5, "at 15° from c": 4.2}, "hole_density_of_states_mass_mₑ": 3.0, "effective_density_of_valence_states_at_300_K_per_cm3": 1.3e+20, "valence_top_at": "near k = (0, 0.17, 0)", "distance_to_the_next_valence_band_eV": 0.37}, "structure": {"cell": {"a": 8.078, "b": 3.483, "c": 8.175, "beta": 114.52}, "sites": [["Cs", "2e", 0.2308, 0.25, 0.2737], ["Be", "2e", 0.9023, 0.25, 0.4343], ["U", "2e", 0.3397, 0.25, 0.8162], ["N", "2e", 0.059, 0.25, 0.6463], ["N", "2e", 0.6336, 0.25, 0.0026], ["N", "2e", 0.6691, 0.25, 0.3455]], "relaxed_in": "r²SCAN", "starting_structure": "a calculated one from the Alexandria database"}, "ground_state": {"method": "r²SCAN", "program": "dft", "energy_above_hull_meV_per_atom": 25, "magnetic_order": "none"}, "notes_on_the_results": {"notes": ["The gap of these bands, 1.46 eV, is well under HSE06's with spin–orbit coupling, 2.47, so their edges may be other states than the real ones, or have other shapes."], "on_the_method": {"known_error": "We have no test on bands as narrow as its electrons', whose masses depend strongly on the functional, and whose real carriers often hop as small polarons."}}, "run_times": {"this_property": ["r²SCAN single point with band energies, 2 runs (12 atoms, 40 k-points): 13 s (bands at 1 k-point) and 18 s (bands at 72 k-points) on 4 vCPUs (Intel Xeon).", "r²SCAN single point with band energies, 4 runs (12 atoms, 40 k-points): from 13 s (bands at 286 k-points) to 17 s (bands at 266 k-points) on 16 vCPUs (Intel Xeon), summing to 56 s.", "BoltzTraP2, band interpolation and Boltzmann transport (12 atoms, 6 bands, 584 irreducible k-points): 15 s on 4 vCPUs (AMD EPYC).", "Together these used 18 vCPU-minutes."]}}